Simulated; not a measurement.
{"fragment": "SiCl", "formula": "SiCl", "face": "W(110)", "about": "Part of a network of reactions for the thermal atomic layer deposition of W on itself. The slab was cut from the crystal at rev-vdW-DF2's lattice (a = 3.172 Å), and is 6.7 Å thick, with its lowest 50% of atoms held. In rev-vdW-DF2's tests of this slab with Cl, CO and an adatom, a finer k-mesh than the energies' moved an energy of adsorption by up to 0.04 eV (2.1%), a wider cell (where the site was the same) by 0.010 eV (0.5%), and more held layers by 0.02 eV (0.8%), where the percentages are of those energies' mean size.", "method": "Plane-wave PAW DFT. rev-vdW-DF2 made the structures and vibrations, from starts that learned potentials proposed, and r²SCAN+rVV10, optB88-vdW and RPBE are single points on those structures. optB88-vdW is close kin to rev-vdW-DF2, so their agreement shows little, and RPBE has no dispersion, so it binds large fragments too weakly. A star marks what is adsorbed. Each fragment is alone in its cell on a clean face, where a film that grows is crowded and rough. Energies are electronic, with no zero-point energy unless they say so. The slab is W64, with its lowest 32 atoms held, in a cell of 1.14 nm² by 25 Å, with a dipole correction. Its k-mesh is 3×3 for structures and 3×3 for energies, which are extrapolated from a Gaussian smearing of 0.2 eV. Each energy had a search for lower electronic states. rev-vdW-DF2's also tested for a magnet, and the other methods have spin only where it found one. Free molecules and solids were relaxed in rev-vdW-DF2 too, in cells and meshes of their own, and each method has one cutoff for them and the slab. Atoms count as bonded within 1.22 times the sum of their covalent radii plus 0.1 Å, and hollows of different stacking aren't told apart. Wavenumbers are with the slab held still, so by the reduced mass the stretch of a bond to one of its atoms is too low, by up to about half where that atom is much the lighter.", "search": "The learned potential PET-MAD relaxed 40 starts, which were made by docking it at random sites. It then tried 16 changes to the lowest. Another learned potential relaxed 48 more starts. DFT relaxed 2 of the proposed structures.", "known_errors": ["Against 9 binding energies of H, O and small molecules on Ru, Rh and Ir, derived from measurements, the mean absolute error was 0.33 eV (29% of the mean size) in rev-vdW-DF2, 0.49 (43%) in r²SCAN+rVV10, 0.33 (29%) in optB88-vdW and 0.29 (25%) in RPBE. In rev-vdW-DF2, all of them were too strong. RPBE's error is mostly that of NH₃ and two alkanes, which it binds too weakly or not at all. In rev-vdW-DF2, 7 differences between them of over 0.2 eV (0.61 on average) were 25% off, and 100% had the right sign. So rev-vdW-DF2 missed our pass mark (0.2 eV and 25%, with differences under 50% off and 85% right in sign). Trends between faces are barely tested. No measured case had a halogen, a precursor or a large ligand, or was on Mo or a compound.", "A random 75 early fragments were searched again, about three times as hard and from another seed. In rev-vdW-DF2 that found a state over 0.1 eV lower (3% of a mean formation energy) in 6 of them, by at most 0.8 eV. The larger ones among them had had about 50 to 65 starts on PET-MAD, where later ones have 112."], "first_starts_that_became_something_else_on_PET-MAD": {"Cl* + Si*": 26}, "formation_energy_eV": {"reaction": "SiH4(g) + HCl(g) → SiCl* + 2.5 H2(g)", "rev-vdW-DF2": -2.58, "r²SCAN+rVV10": -2.82, "optB88-vdW": -2.49, "RPBE": -2.18, "range": "0.64 eV, 25% of their mean size (0.33 eV without RPBE)", "signs": "agree"}, "in_rev-vdW-DF2": {"bonded": "Si to 4 W", "bonds_to_the_slab_Å": {"Si1–W(s)": [2.46, 2.46, 2.8, 2.8]}, "own_bonds_Å": {"Si1–Cl2": 2.07}, "bader_charge_e": -0.34, "bader_charges_e": {"Si1": 0.39, "Cl2": -0.73}, "work_function_eV": {"clean": 5.02, "with_it": 5.24}, "d_band_centre_of_the_bonded_atoms_when_clean_eV": 0.0, "largest_move_of_a_slab_atom_Å": 0.09, "wavenumbers_cm-1": "50 60 156 212 263 574", "structure_Å": "Si1 0.00 0.00 1.80; Cl2 0.00 0.01 3.87; W(s) -1.80 1.27 0.08; W(s) -0.97 -1.37 0.00; W(s) 0.97 1.37 0.00; W(s) 1.80 -1.28 0.08"}, "doubts": ["Some of these results are doubtful; see the notes after them."], "notes_on_the_results": {"doubts": ["In DFT 1 of its 2 starts didn't stay whole, and the lowest of those became Cl* + Si*, so this minimum may be a high and short-lived one, whose energy is no guide to how strongly the face binds it."]}, "run_times": ["a search for a fragment's poses with the learned potential PET-MAD (66 atoms): 88 s on 16 vCPUs (AMD EPYC).", "relaxations with a learned potential, and not DFT (66 atoms): 6 s on one shared H100.", "rev-vdW-DF2 relaxation of a slab, 3 runs (64 to 66 atoms): 78 to 392 s each on 16 vCPUs (AMD EPYC, Intel Xeon).", "rev-vdW-DF2 single point on a slab, with a search for lower electronic states, 3 runs (64 to 66 atoms): 122 to 322 s each on 16 vCPUs (AMD EPYC, Intel Xeon).", "r²SCAN+rVV10 single point on a slab, with a search for lower electronic states, 2 runs (64 to 66 atoms): 125 to 151 s each on 16 vCPUs (AMD EPYC).", "optB88-vdW single point on a slab, with a search for lower electronic states, 2 runs (64 to 66 atoms): 45 to 46 s each on 16 vCPUs (AMD EPYC).", "RPBE single point on a slab, with a search for lower electronic states, 2 runs (64 to 66 atoms): 29 to 38 s each on 16 vCPUs (AMD EPYC).", "rev-vdW-DF2 force constants of an adsorbate by finite differences in the DFT code (66 atoms): 554 s on 16 vCPUs (Intel Xeon)."]}